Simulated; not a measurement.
{"formula": "Ba2IrO4", "space_group": "I4/mmm", "property": "dilute substitutional solute", "of": {"solute": "Al"}, "method": {"name": "r²SCAN supercell, relaxed in a fixed cell and corrected for its strain", "program": "dft", "known_error": "In pure non-magnetic metals, plain r²SCAN missed 22 measured heats of solution by 0.13 eV on average and up to 0.5, 32 changes of volume by 0.6 Å³ and up to 3.8, with transition metals' the worst, and 18 bindings with a vacancy by 0.07 eV and up to 0.2, and all three heats at saturation were 0.3 to 0.7 eV too high; no compound was checked; no magnet was checked in this functional."}, "notes": ["One atom of Al took the place of one of Ir or Ba or O in a ferromagnetic supercell of 63 atoms that repeats every 10.8 Å, and the atoms were relaxed in the fixed cell. Each of four unlike sites was calculated.", "An element's sites are numbered in the order in which the structure lists them.", "The values leave out spin–orbit coupling.", "The remaining notes are on the crystal's structure and ground state.", "Without a U, r²SCAN can turn an insulating oxide or halide with moments into a metal.", "The magnetic orders were compared without spin–orbit coupling, which is strong on Ir, and can change which is lowest.", "r²SCAN can give a metal moments that are too large, or that the real one lacks, and can choose the wrong order."], "caution": "The crystal's structure or ground state is in some doubt; see the notes after the results.", "structure": {"cell": {"a": 4.011, "c": 13.372}, "sites": [["Ba", "4e", 0, 0, 0.3546], ["Ir", "2a", 0, 0, 0], ["O", "4c", 0, 0.5, 0], ["O", "4e", 0, 0, 0.1544]], "relaxed_in": "r²SCAN", "starting_structure": "a calculated one from the Materials Project"}, "values": {"replaces": "Ir", "heat_of_solution_from_its_element_eV": -6.74, "chemical_potential_of_the_replaced_atom_for_that_heat_from_its_element_eV": -0.37, "heat_of_solution_at_saturation_eV": 0.17, "change_of_volume_Å3_per_solute_atom": -3.9}, "ground_state": {"method": "r²SCAN", "program": "dft", "energy_above_hull_meV_per_atom": 14, "magnetic_order": "ferromagnetic", "kind_of_order_is_decided_in_this_method": false}, "notes_on_the_results": {"notes": ["Its heat of solution on Ir is −6.74 eV, counted from fcc Al (space group Fm-3m), so dissolving it gives off heat. That is for the growth of the host that favours the solute most, with a chemical potential, counted from the element at 0 K, of −0.37 eV for Ir, in equilibrium with solid Ba₅Ir₂O₉ (structure by analogy), solid Ba₄Ir₃O₁₀ from the Materials Project and solid Ba₅Ir₂O₁₀ (structure by analogy). The heat would be −1.70 eV on Ba, 1.94 eV on O1 and 5.52 eV on O2, in the growth that favours each. So those differences needn't be site preferences. The Al prefers the site of Ir to that of Ba by 5.04 eV where the host is grown poorest in Ir or Ba, and the site of Ir to that of Ba by 4.85 eV where it is poorest in O. At saturation the heat on Ir is 0.17 eV, with chemical potentials, counted from the elements at 0 K, of −6.54 eV for Al and 0.00 eV for Ir, in equilibrium with solid Ba₅Ir₂O₉ (structure by analogy), solid Ba₄Ir₃O₁₀ from the Materials Project and solid Ba₅AlIr₂O₁₁ from the Materials Project. That heat depends on how stable solid Ba₅Ir₂O₉ really is, for which only a predicted structure was used. The higher the heat at saturation, the less dissolves.", "With the Al on Ir, relaxing moves the nearest atoms: 6 O by between 0.17 Å inwards and 0.01 Å outwards. The Al stays on the site, and as nearest neighbours has 6 O at 1.90 to 2.01 Å. By the cell's stress and the host's bulk modulus, each atom of Al would shrink the crystal by 3.9 Å³, or 26% of a mean atom's volume. The Al has next to no moment. It changes the crystal's net moment by +1.73 μB.", "On Ba the Al would change the volume by +0.1 Å³, ends 1.02 Å off the site, and has 4 O at 1.82 Å. On O1 it would change the volume by +19.0 Å³, ends 1.23 Å off the site, and has 2 O at 1.74 Å.", "With the Al on O2, a check fails. One Ba lies 6.6 Å away, about as far as the supercell reaches, yet its bond to one O, which is 4.1 Å from the defect, goes from 2.68 to 2.40 Å. So the distortion may be that of the defect and its copies together, and a lone one's may differ. That bears only on a much dearer site's figure.", "No site between the atoms was calculated. Each cell was relaxed again after the Al had been pushed 0.3 Å off its place, so that no symmetry could hold it. That lowered the cell's energy by 2.38 eV for the lone Al on O1, and the results above are for that form. A lower form may still have been missed. Zero-point motion and the entropy of vibrations are left out.", "The remaining notes are on the crystal's structure and ground state.", "The magnetic order is undecided, since the lowest states are too close to rank with confidence.", "Spin–orbit coupling takes the ground state's largest spin moment from 0.41 to 0.21 μB."]}, "run_times": {"this_property": ["Choice of a supercell: 3 s on 16 vCPUs (AMD EPYC).", "r²SCAN single point (7 atoms, 1,728 k-points, spin-polarised): 45 s on 4 vCPUs (AMD EPYC).", "r²SCAN single point, 6 runs (spin-polarised): from 12 s (7 atoms, 1,728 k-points) to 2.9 min (63 atoms, 192 k-points) on 16 vCPUs (AMD EPYC), summing to 10 min.", "r²SCAN single point (63 atoms, 192 k-points, spin-polarised): 5.4 min on 32 vCPUs (AMD EPYC).", "r²SCAN relaxation in a fixed cell, 14 runs (63 atoms, 16 k-points, spin-polarised): from 34 s (5 steps) to 4.2 min (15 steps) on 16 vCPUs (AMD EPYC), summing to 23 min.", "Together these used 12 vCPU-hours.", "Its runs, timed or not, include those on the perfect crystal, but not any shared ones behind its elements' energies and its competing phases."]}}